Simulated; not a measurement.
{"series": "Crystals of Zn4 with 4 ligands bound by 1 C, 4 ligands bound by 1 O to 3 metal atoms", "what_changes": "the ligands, or the crystal's form", "about": "These values are gathered from the members' own records, and the series may have further members that aren't given here. A pair of members is compared in the methods that have both. The methods disagree on it if two put it in opposite orders, each by more than any stated margin, and it's otherwise too close to tell if one is within that margin. Signs are counted likewise. A percentage is null where the mean size is within the margin. Agreement between methods doesn't show that they're right.", "quantities": [{"quantity": "the static energy of sublimation, in kJ/mol", "methods_and_checks": ["Plane-wave PAW DFT in VASP 6.6.1, at 520 eV, without spin–orbit coupling. rev-vdW-DF2 relaxed the crystal, with its cell and in its starting symmetry unless a mode at Γ proved clearly unstable, and the free molecule. r²SCAN-D4, r²SCAN+rVV10 and, in all but the dearest crystals, PBE0-D4 are single points on those structures. The compound is taken to stay this crystal and to evaporate whole: melting, other crystal forms, the loss of a ligand and decomposition weren't calculated, so a value doesn't show that it can be sublimed. In a check against measurements, rev-vdW-DF2 met our marks for enthalpies and temperatures, but missed our mark for changes between like compounds. They're mostly halides, carbonyls, cyclopentadienyls and β-diketonates, with no amide or alkoxide. Some vibrations, single points and gases' shapes were redone after its first scores. On 69 measured crystals the enthalpy's mean error was 13% in rev-vdW-DF2, 13% in r²SCAN-D4, 19% in r²SCAN+rVV10 and 11% in PBE0-D4, with biases of +8%, +3%, +17% and +3%. Part of that is the measurements', as two of one compound differ by 13% on average, in the 39 that have several. In rev-vdW-DF2 the change between 92 like pairs was off by 14 kJ/mol (81% of its mean size), with the right sign in 40 of the 53 changes of 10 kJ/mol or more. On 29, the kelvins at which a measured pressure is reached were off by 8%, 12%, 8% and 12%, in that order of methods, and the pressures by a mean 1.0, 1.6, 1.0 and 1.7 powers of ten. For the 16 metal-organics, hypothetical packings included, log10 of the calculated pressure over the measured one averaged +1.2, +1.9, +0.1 and +2.4, and 9 M(acac)3's entropies of sublimation were 12 to 20% too high, which r²SCAN+rVV10's high enthalpies offset. Hypothetical packings were off by 24% in 25 enthalpies and 15% in 6 temperatures, in rev-vdW-DF2. The worst temperature, ZrBr4's, was off by -44%."], "members": [{"member": "Zn4(OtBu)4(Et)4 (OtBu is CC(C)(C)[O-]; Et is C[CH2-]) in P-1, COD 2215496", "rev-vdW-DF2": 145.6, "r²SCAN-D4": 124.3, "r²SCAN+rVV10": 146.4, "PBE0-D4": 117.4}, {"member": "Zn4(C5H9O)4(Et)4 (C5H9O is [O-]C1CCCC1; Et is C[CH2-]) in P2_1, COD 4000431", "rev-vdW-DF2": 187.5, "r²SCAN-D4": 164.2, "r²SCAN+rVV10": 191.4, "PBE0-D4": 157.3}, {"member": "Zn4(C5H9O)4(Et)4 (C5H9O is [O-]CC1CCC1; Et is C[CH2-]) in I4_1/a, COD 4000430", "rev-vdW-DF2": 197.2, "r²SCAN-D4": 175.0, "r²SCAN+rVV10": 204.7, "PBE0-D4": 163.1}, {"member": "Zn4(OCH2tBu)4(Et)4 (OCH2tBu is CC(C)(C)C[O-]; Et is C[CH2-]) in P4_2/n, COD 4000427", "note": "Free ZnC7H16O (the monomer) has 1 mode under 15 cm⁻¹ in size. Unless it's only a group's turning, such a mode swings too far in the harmonic model, and each may overstate the pressure two to four times.", "rev-vdW-DF2": 179.6, "r²SCAN-D4": 153.8, "r²SCAN+rVV10": 181.6, "PBE0-D4": 146.4}, {"member": "Zn4(C5H9O2)4(Et)4 (C5H9O2 is [O-]CC1CCCO1; Et is C[CH2-]) in I4_1/a, COD 4000444", "rev-vdW-DF2": 191.7, "r²SCAN-D4": 166.9, "r²SCAN+rVV10": 194.9, "PBE0-D4": 159.1}], "agreement": {"margin": 2.0, "all methods": {"on_each_member's_sign": {"agree": 5, "disagree": 0}, "on_each_pair's_order": {"agree": 9, "disagree": 0, "too_close_to_tell": 1}}, "r²SCAN-D4 against rev-vdW-DF2": {"on_each_member's_sign": {"agree": 5, "disagree": 0}, "on_each_pair's_order": {"agree": 10, "disagree": 0}, "mean_difference": -23.5, "mean_absolute_difference_as_percent_of_the_mean_size": 13.0, "mean_absolute_difference_in_changes_between_members_as_percent_of_their_mean_size": 10.1}, "r²SCAN+rVV10 against rev-vdW-DF2": {"on_each_member's_sign": {"agree": 5, "disagree": 0}, "on_each_pair's_order": {"agree": 10, "disagree": 0}, "mean_difference": 3.48, "mean_absolute_difference_as_percent_of_the_mean_size": 1.9, "mean_absolute_difference_in_changes_between_members_as_percent_of_their_mean_size": 13.3}, "PBE0-D4 against rev-vdW-DF2": {"on_each_member's_sign": {"agree": 5, "disagree": 0}, "on_each_pair's_order": {"agree": 9, "disagree": 0, "too_close_to_tell": 1}, "mean_difference": -31.7, "mean_absolute_difference_as_percent_of_the_mean_size": 17.6, "mean_absolute_difference_in_changes_between_members_as_percent_of_their_mean_size": 12.8}}}, {"quantity": "the temperature at which the crystal's vapour pressure is 133 Pa, in K", "methods_and_checks": ["Plane-wave PAW DFT in VASP 6.6.1, at 520 eV, without spin–orbit coupling. rev-vdW-DF2 relaxed the crystal, with its cell and in its starting symmetry unless a mode at Γ proved clearly unstable, and the free molecule. r²SCAN-D4, r²SCAN+rVV10 and, in all but the dearest crystals, PBE0-D4 are single points on those structures. The compound is taken to stay this crystal and to evaporate whole: melting, other crystal forms, the loss of a ligand and decomposition weren't calculated, so a value doesn't show that it can be sublimed. Every method shares rev-vdW-DF2's harmonic vibrations. The crystal has no thermal expansion or disorder, which overstates the entropy of sublimation and the pressure. The gas is ideal, with one conformer and any mirror image. Above its melting point the real pressure is the liquid's, which is lower. In a check against measurements, rev-vdW-DF2 met our marks for enthalpies and temperatures, but missed our mark for changes between like compounds. They're mostly halides, carbonyls, cyclopentadienyls and β-diketonates, with no amide or alkoxide. Some vibrations, single points and gases' shapes were redone after its first scores. On 69 measured crystals the enthalpy's mean error was 13% in rev-vdW-DF2, 13% in r²SCAN-D4, 19% in r²SCAN+rVV10 and 11% in PBE0-D4, with biases of +8%, +3%, +17% and +3%. Part of that is the measurements', as two of one compound differ by 13% on average, in the 39 that have several. In rev-vdW-DF2 the change between 92 like pairs was off by 14 kJ/mol (81% of its mean size), with the right sign in 40 of the 53 changes of 10 kJ/mol or more. On 29, the kelvins at which a measured pressure is reached were off by 8%, 12%, 8% and 12%, in that order of methods, and the pressures by a mean 1.0, 1.6, 1.0 and 1.7 powers of ten. For the 16 metal-organics, hypothetical packings included, log10 of the calculated pressure over the measured one averaged +1.2, +1.9, +0.1 and +2.4, and 9 M(acac)3's entropies of sublimation were 12 to 20% too high, which r²SCAN+rVV10's high enthalpies offset. Hypothetical packings were off by 24% in 25 enthalpies and 15% in 6 temperatures, in rev-vdW-DF2. The worst temperature, ZrBr4's, was off by -44%."], "members": [{"member": "Zn4(C5H9O)4(Et)4 (C5H9O is [O-]CC1CCC1; Et is C[CH2-]) in I4_1/a, COD 4000430", "rev-vdW-DF2": 505.0, "r²SCAN-D4": 451.0, "r²SCAN+rVV10": 530.0, "PBE0-D4": 419.0}, {"member": "Zn4(OCH2tBu)4(Et)4 (OCH2tBu is CC(C)(C)C[O-]; Et is C[CH2-]) in P4_2/n, COD 4000427", "note": "Free ZnC7H16O (the monomer) has 1 mode under 15 cm⁻¹ in size. Unless it's only a group's turning, such a mode swings too far in the harmonic model, and each may overstate the pressure two to four times.", "rev-vdW-DF2": 496.0, "r²SCAN-D4": 481.0, "r²SCAN+rVV10": 566.0, "PBE0-D4": 458.0}, {"member": "Zn4(C5H9O2)4(Et)4 (C5H9O2 is [O-]CC1CCCO1; Et is C[CH2-]) in I4_1/a, COD 4000444", "rev-vdW-DF2": 486.0, "r²SCAN-D4": 484.0, "r²SCAN+rVV10": 555.0, "PBE0-D4": 461.0}], "agreement": {"margin": 5.0, "all methods": {"on_each_member's_sign": {"agree": 3, "disagree": 0}, "on_each_pair's_order": {"agree": 0, "disagree": 2, "too_close_to_tell": 1}}, "r²SCAN-D4 against rev-vdW-DF2": {"on_each_member's_sign": {"agree": 3, "disagree": 0}, "on_each_pair's_order": {"agree": 0, "disagree": 2, "too_close_to_tell": 1}, "mean_difference": -23.7, "mean_absolute_difference_as_percent_of_the_mean_size": 4.8, "mean_absolute_difference_in_changes_between_members_as_percent_of_their_mean_size": 273.7}, "r²SCAN+rVV10 against rev-vdW-DF2": {"on_each_member's_sign": {"agree": 3, "disagree": 0}, "on_each_pair's_order": {"agree": 1, "disagree": 2}, "mean_difference": 54.7, "mean_absolute_difference_as_percent_of_the_mean_size": 11.0, "mean_absolute_difference_in_changes_between_members_as_percent_of_their_mean_size": 236.8}, "PBE0-D4 against rev-vdW-DF2": {"on_each_member's_sign": {"agree": 3, "disagree": 0}, "on_each_pair's_order": {"agree": 0, "disagree": 2, "too_close_to_tell": 1}, "mean_difference": -49.7, "mean_absolute_difference_as_percent_of_the_mean_size": 10.0, "mean_absolute_difference_in_changes_between_members_as_percent_of_their_mean_size": 321.1}}}]}